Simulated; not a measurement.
{"formula": "Fe2GaCl8", "space_group": "Cm", "property": "effective masses", "method": {"name": "r²SCAN+U+rVV10 without spin–orbit coupling or phonons, as the bare bands' conductivity masses, averaged over each edge's carriers at 300 K", "program": "The DFT code and BoltzTraP2 26.3.1"}, "notes": ["A carrier's mass is the harmonic mean over directions.", "The distance to the next band is the least at one k-point, among the states within 0.1 eV of the edge.", "A density-of-states mass is that of one band with both spins which would hold as many carriers.", "The moments are held in their order, which a real crystal may have lost at 300 K. Another order, even of nearly the same energy, can halve or double a heavy mass.", "Values are capped at 50 mₑ. A heavier mass is only rough, and the interpolation's noise can make it far too light.", "These masses can depend strongly on the U, and with the same U two codes differed by a quarter in one of our tests. Real carriers in such a crystal may hop as small polarons, which are left out.", "Coordinates of k are in the reciprocal axes of the conventional cell.", "The remaining notes are on the crystal's structure and ground state.", "In our tests on five chlorides and bromides, the gap in r²SCAN with a U was up to 1.5 eV too narrow.", "r²SCAN+U+rVV10 can choose the wrong magnetic order, or give one to a crystal that really has none.", "With a U, an order of the d orbitals can distort a crystal far more than it really does."], "caution": "Some of these results are doubtful; see the notes after them.", "structure": {"cell": {"a": 13.253, "b": 7.015, "c": 6.003, "beta": 90.85}, "sites": [["Fe", "2a", 0, 0, 0], ["Fe", "2a", 0.3328, 0, 0.8359], ["Ga", "2a", 0.1611, 0, 0.4141], ["Cl", "2a", 0.012, 0, 0.6153], ["Cl", "2a", 0.3327, 0, 0.2044], ["Cl", "2a", 0.4871, 0, 0.7333], ["Cl", "2a", 0.8411, 0, 0.0962], ["Cl", "4b", 0.1037, 0.2341, 0.1785], ["Cl", "4b", 0.2431, 0.2316, 0.6531]], "relaxed_in": "r²SCAN+U+rVV10 (U = 2.5 eV on Fe)", "starting_structure": "a calculated one from the Alexandria database"}, "values": {"electron_mass_mₑ": 11, "electron_masses_by_direction_mₑ": {"along c": 4.7, "along b": 19, "along a": "over 50"}, "electron_density_of_states_mass_mₑ": 5.4, "effective_density_of_conduction_states_at_300_K_per_cm3": 3.2e+20, "conduction_bottom_at": "zone-boundary point k = (1, 0, −0.5)", "distance_to_the_next_conduction_band_of_its_spin_eV": 0.02, "distance_to_the_conduction_bottom_of_the_other_spin_eV": 1.77, "hole_mass_mₑ": 8.6, "hole_masses_by_direction_mₑ": {"at 5° from the normal to the ab plane": 4.0, "along b": 13, "at 5° from a": 46}, "hole_density_of_states_mass_mₑ": 6.7, "effective_density_of_valence_states_at_300_K_per_cm3": 4.3e+20, "valence_top_at": "near k = (0, 0.56, 0)", "distance_to_the_next_valence_band_of_its_spin_eV": 0.77, "distance_to_the_valence_top_of_the_other_spin_eV": 0.52}, "ground_state": {"method": "r²SCAN+U+rVV10", "program": "dft", "energy_above_hull_meV_per_atom": 118, "magnetic_order": "ferromagnetic", "kind_of_order_is_decided_in_this_method": false}, "notes_on_the_results": {"notes": ["Electrons, whose edge lies at the zone-boundary point k = (1, 0, −0.5): 4.66 mₑ along c, 18.7 along b and 83 along a, with a harmonic mean of 10.7. Their density-of-states mass, that of one band with both spins which would hold as many carriers as all their valleys do, is 5.42 mₑ. At the edge's own wavevector, the next band of its spin lies 0.12 eV higher. Among the states within 0.1 eV of the edge, that vertical distance falls to about 0.02 eV. The other spin's edge lies about 1.77 eV higher.", "The remaining notes are on the crystal's structure and ground state.", "The crystal's relaxation moved far from the starting structure.", "The crystal's relaxation began in space group C2/m with 11 atoms in the primitive cell, and didn't keep that symmetry.", "The magnetic order is undecided, since an order that lay near or below parallel spins in rougher runs has no final run on this structure."], "on_the_method": {"known_error": "We have no test on magnets or on bands as narrow as its electrons' and holes', whose masses depend strongly on the functional and the U, and whose real carriers often hop as small polarons."}}, "run_times": {"this_property": ["r²SCAN+U+rVV10 single point with band energies, 5 runs (11 atoms, 144 k-points, spin-polarised): from 21 s (bands at 1 k-point) to 87 s (bands at 293 k-points) on 16 vCPUs, summing to 4.3 min.", "BoltzTraP2, band interpolation and Boltzmann transport (11 atoms, 6 bands, 310 irreducible k-points): 4 s on 4 vCPUs (AMD EPYC).", "Together these used 69 vCPU-minutes."]}}